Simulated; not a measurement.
{"formula": "Hf2N2Se", "space_group": "P6_3/mmc", "property": "point defect", "of": {"defect": "interstitial Hf"}, "method": {"name": "HSE06 supercell at one k-point, with the atoms held where r²SCAN left them after a search in PBEsol, and corrected for its size", "program": "VASP 6.6.1, with our DFT code for the band gap and the permittivities, and pydefect 0.10.1 for the correction"}, "notes": ["Charges from +4 to 0 were calculated, in a supercell of 70 atoms whose images lie 9.6 Å apart. There, at one mean-value k-point, away from Γ, VASP relaxed 15 defect structures with PBEsol, and then, with r²SCAN, the best at each charge that the defect held. A relaxation stops, often at its first step in the second functional, once it is predicted to gain under 4 meV more in the first or 8 meV in the second, and that gain is counted. One that runs out of steps may have up to 50 meV left. The size correction (after Kumagai and Oba) uses a static permittivity of 18 to 28 by axis.", "Where Hf has a partly filled d or f shell, its levels are less sure, since its structures and spins come from semilocal functionals, and a hybrid too can misplace such a shell.", "Each charge's spin was chosen at a k-point that splits degenerate levels, and in PBEsol unless another came close there, so a higher one may be the true one. Only its likeliest places were calculated, so a lower one may have been missed. Only the nearest neighbours are listed, so longer bonds may be left out."], "caution": "Some of these results are doubtful; see the notes after them.", "values": {"host_band_gap_eV": 1.47, "stable_charges": [4, 3, 2, 1, 0], "further_charges_may_be_stable": true, "transition_levels": [{"charges": "+4/+3", "above_valence_band_eV": 0.57, "below_conduction_band_eV": 0.9}, {"charges": "+3/+2", "above_valence_band_eV": 0.95, "below_conduction_band_eV": 0.52}, {"charges": "+2/+1", "above_valence_band_eV": null, "below_conduction_band_eV": null}, {"charges": "+1/0", "above_valence_band_eV": null, "below_conduction_band_eV": null}]}, "structure": {"cell": {"a": 3.616, "c": 13.185}, "sites": [["Hf", "4f", "1/3", "2/3", 0.0981], ["N", "4f", "1/3", "2/3", 0.5659], ["Se", "2b", 0, 0, 0.25]], "relaxed_in": "r²SCAN", "starting_structure": "a calculated one from the Open Quantum Materials Database"}, "ground_state": {"method": "r²SCAN", "program": "our DFT code", "energy_above_hull_meV_per_atom": 0, "magnetic_order": "none"}, "notes_on_the_results": {"notes": ["VASP then ran HSE06 on six of the defect's structures and on the perfect cell, with the atoms held. Those are the states that were stable in r²SCAN or might become so, with any other spin that lay lowest in PBEsol but that neither of the two could hold, and the hybrid hasn't tested any other charge. The valence-band top is the perfect cell's highest level, moved by r²SCAN's step from its k-point to the true top, and the gap of 1.5 eV is HSE06's by our DFT code. These values leave out spin–orbit coupling, which narrows the ground state's gap by 0.04 eV.", "A carrier that is widely spread in r²SCAN isn't shown to be localised in the hybrid. In so small a cell its exchange with itself and the size correction then make its level too deep, so that isn't settled.", "As the Fermi level rises through the gap, the defect's charge goes from +4 to +3, then +2, then +1, then 0. (+4/+3) lies 0.57 eV above the valence-band top and 0.90 eV below the conduction-band bottom. (+3/+2) lies 0.95 eV above the valence-band top and 0.52 eV below the conduction-band bottom. (+2/+1) isn't settled, and came out 1.45 eV above the valence-band top and 0.02 eV below the conduction-band bottom. (+1/0) isn't settled: at a charge of 0, a further electron may well be held like the one before it, but this method can't show by how much. It isn't known whether the defect can turn negative.", "Counting from the valence-band top, the study from r²SCAN's energies, in the same gap, has (+4/+3) at 0.57 eV; (+3/+2) at 0.91 eV; (+2/+1) not settled; (+1/0) not settled. Not all of that study's levels are settled.", "At a charge of +4, it has 2 N at 2.15 Å and 3 Se at 2.41 Å. At a charge of +3, with one unpaired electron and 45% of the atoms' spin on one Hf, it has 2 N at 2.23 Å and 3 Se at 2.39 to 2.45 Å. At a charge of +2, with two unpaired electrons and 44% of the atoms' spin on one Hf, it has 2 N at 2.28 Å and 3 Se at 2.39 to 2.42 Å. At a charge of +1, with one unpaired electron and 42% of the atoms' spin on one Hf, it has 2 N at 2.27 Å and 3 Se at 2.41 to 2.44 Å.", "These further numbers aren't settled. By HSE06's own states, at +4, +3, +2, +1 and 0, (+1/0) lies 0.05 eV inside the conduction band.", "In r²SCAN another spin lay about as low at a charge of +2. The hybrid may not have been run with that spin, so such a charge may be more stable than it seems here.", "The remaining notes are on the crystal's structure and ground state.", "An estimate puts this formula's other structure higher. It rests on a stored DFT result in VASP's r²SCAN+rVV10, shifted by a fit to the scale of our DFT code's r²SCAN. Only the shift depends on a structure that a learned potential relaxed.", "At its size, the gap in r²SCAN is typically 20 to 40% too narrow, by our tests, and can be under half the real one."], "on_the_method": {"known_error": "This sort of defect wasn't checked systematically, but donors' levels deeper than 0.1 eV were 0.3 eV from measured ones on average, and anion vacancies' 0.5 eV."}}, "run_times": {"this_property": ["Our DFT code, r²SCAN single point (10 atoms, 98 k-points): 5 s on 4 vCPUs (AMD EPYC).", "Our DFT code, HSE06 single point with band energies (10 atoms, 128 k-points, bands at 1 k-point): 47 s on 16 vCPUs (AMD EPYC).", "Our DFT code, r²SCAN single point with band energies (10 atoms, 192 k-points, bands at 4 k-points): 5 s on 4 vCPUs (AMD EPYC).", "Our DFT code, r²SCAN DFPT Γ-point phonons, permittivity and Born charges with their ground state (10 atoms, 128 k-points, further k-points of its own for the field's response): 25 s on 16 vCPUs (AMD EPYC).", "pydefect, finite-size charge corrections, 22 runs: 2 to 3 s each on 4 vCPUs, summing to 55 s.", "Its runs, timed or not, include those on the perfect crystal, and the semilocal search for the defect's structures."]}}